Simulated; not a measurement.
{"formula": "K3Os(SO2)(CN)4·H2O", "space_group": "P-1", "property": "relaxed structure and formation energy", "method": {"name": "r²SCAN+rVV10", "program": "dft", "known_error": "On molecular and organic crystals with hydrogen in our tests, none with a Hubbard U, it put 14 formation energies 0.1 eV per atom below their measured enthalpies, and made volumes 5% too small, on average. Its competing phases and elements may have used one too. Put on one zero, their energies agreed within 0.13 meV per atom in nine of ten, but about one magnetic run in fifty ended in another state."}, "notes": ["The values with spin–orbit coupling rest on a further run, with no atom moved. All the others leave it out.", "The hull is built from a list of measured and predicted phases of these elements, in the same method. Most of those were relaxed by a learned potential and then loosely by DFT, which in a few left the potential's cell as it was.", "In our tests the cohesive energies of 22 transition metals missed by 0.4 eV per atom on average, and a compound carries its elements' errors in proportion.", "A label such as K1 counts that element's sites, in the structure's order.", "Our list of phases has no other structure of this formula, so none was compared.", "The gap in r²SCAN+rVV10 is typically 20 to 30% too narrow, by our tests."], "values": {"formation_energy_eV_per_atom": -0.726, "energy_above_hull_meV_per_atom": 159, "cohesive_energy_eV_per_atom": 5.04, "band_gap_eV": 2.64, "gap_is_direct": true, "least_direct_gap_eV": 2.64, "density_g_per_cm3": 3.0, "volume_Å3_per_atom": 15.17, "magnetic_order": "none", "formation_energy_with_spin_orbit_eV_per_atom": -0.723, "band_gap_with_spin_orbit_eV": 2.57, "least_direct_gap_with_spin_orbit_eV": 2.57, "dimensions_of_bonding": 3, "is_polar": false, "nearest_neighbours_Å": {"O–H": 0.97, "C–N": 1.17, "O–S": 1.49, "Os–C": 2.01, "K–O": 2.72}, "neighbours": {"K1": "3 O (1 at 2.73, 1 at 2.76 and 1 at 3.15 Å), 5 N at 2.85 to 3.02 Å and 4 C at 3.00 to 3.14 Å [1 more O at 3.71 Å]", "K2": "4 O at 2.77 to 3.05 Å, 4 N at 2.82 to 3.16 Å and 2 C at 3.10 and 3.23 Å [2 more C at 3.72 to 3.73 Å]", "K3": "2 O at 2.72 and 2.73 Å and 4 N at 2.86 to 3.00 Å", "Os": "4 C (1 at 2.01, 2 at 2.02 and 1 at 2.05 Å), 2 S at 2.34 Å and 1 Os at 2.87 Å [OsC₄S₂ octahedron, angles 81 to 105°]", "C1 and C3": "1 N at 1.17 Å, 1 Os at 2.02 to 2.05 Å (N–C–Os 171 to 173°) and 2 K at 3.03 to 3.23 Å", "C2 and C4": "1 N at 1.17 Å, 1 Os at 2.01 to 2.02 Å (N–C–Os 172 to 174°) and 1 K at 3.00 to 3.14 Å", "O1 and O3": "1 S at 1.49 Å and 3 K at 2.73 to 2.94 Å", "O2": "2 H at 0.97 and 0.98 Å (105° apart) and 3 K (1 at 2.72, 1 at 3.05 and 1 at 3.15 Å)", "N1 and N3": "1 C at 1.17 Å and 4 K at 2.86 to 3.16 Å", "N2": "1 C at 1.17 Å and 2 K at 2.85 and 3.01 Å", "N4": "1 C at 1.17 Å and 3 K (1 at 2.82, 1 at 2.88 and 1 at 2.98 Å)", "H1 and H2": "1 O at 0.97 to 0.98 Å, facing 1 N at 1.85 to 1.97 Å (O–H···N 156 to 176°)", "S": "2 O at 1.49 Å (109° apart) and 2 Os at 2.34 Å"}, "shortest_distances_of_other_pairs_Å": {"K–S": 3.47, "K–K": 3.9, "K–Os": 3.97}, "lowest_mixture_of_other_formulas": [{"formula": "KCON", "space_group": "R-3c", "share_of_atoms": 0.667, "formation_energy_eV_per_atom": -1.178, "structure_is_from": "our own calculations"}, {"formula": "NH3", "space_group": "P2_13", "share_of_atoms": 0.111, "formation_energy_eV_per_atom": -0.365, "structure_is_from": "the Materials Project"}, {"formula": "OsS2", "space_group": "Pa-3", "share_of_atoms": 0.083, "formation_energy_eV_per_atom": -0.528, "structure_is_from": "the Materials Project"}, {"formula": "C3H6N6", "space_group": "P2_1/c", "share_of_atoms": 0.069, "formation_energy_eV_per_atom": -0.23}, {"formula": "C", "share_of_atoms": 0.042}, {"formula": "Os", "share_of_atoms": 0.028}], "energy_above_that_mixture_meV_per_atom": 159}, "measured": ["Measured at an unlisted temperature: a = 7.950 Å, b = 8.922 Å, c = 8.975 Å, α = 84.20°, β = 64.01° and γ = 81.68° (Yanko et al., Acta Crystallographica E, 2005; COD 2206955). The relaxed volume is 3.5% smaller. In the measured cell, the relaxed fractional coordinates put every atom but H within 0.10 Å of its measured place, and every H within 0.67 Å. A measured place of H is often rough, above all where it was found with X-rays, which hardly see H and put it too near the atom that it is bonded to. One C atom's nearest N in the measured crystal lies at 1.13 Å, and in the relaxed one those two lie 1.17 Å apart. Either the calculation or the measurement may be at fault, since published coordinates are often much less sure than the cell.", "Measured: volume 15.71 Å³/atom (293 K, diffraction)."], "structure": {"cell": {"a": 7.863, "b": 8.732, "c": 8.913, "alpha": 84.56, "beta": 64.25, "gamma": 82.69}, "sites": [["K", "2i", -0.0001, 0.2478, 0.0831], ["K", "2i", 0.2213, 0.3813, 0.5702], ["K", "2i", 0.239, 0.8551, 0.4392], ["Os", "2i", 0.4932, 0.3411, 0.0587], ["C", "2i", 0.2888, 0.2208, 0.2342], ["C", "2i", 0.3195, 0.8476, 0.0013], ["C", "2i", 0.4159, 0.6301, 0.7637], ["C", "2i", 0.4146, 0.2834, 0.885], ["O", "2i", 0.081, 0.5349, 0.1237], ["O", "2i", 0.1706, 0.0439, 0.6894], ["O", "2i", 0.1898, 0.5912, 0.3275], ["N", "2i", 0.1576, 0.1656, 0.3378], ["N", "2i", 0.1956, 0.9459, 0.0443], ["N", "2i", 0.3602, 0.6337, 0.6611], ["N", "2i", 0.3749, 0.237, 0.7868], ["H", "2i", 0.0424, 0.0517, 0.7794], ["H", "2i", 0.2488, 0.0811, 0.7355], ["S", "2i", 0.2511, 0.5435, 0.1542]], "relaxed_in": "r²SCAN+rVV10", "before_relaxation": {"source": "a measured one from the Crystallography Open Database", "space_group": "P-1", "cell": {"a": 7.95, "b": 8.922, "c": 8.975, "alpha": 84.2, "beta": 64.01, "gamma": 81.68}, "sites": [["K", "2i", 0.0066, 0.2517, 0.0771], ["K", "2i", 0.2197, 0.3887, 0.5717], ["K", "2i", 0.2354, 0.8514, 0.4328], ["Os", "2i", 0.4958, 0.3448, 0.0573], ["C", "2i", 0.2935, 0.2228, 0.2342], ["C", "2i", 0.3167, 0.8473, 0.0023], ["C", "2i", 0.4138, 0.6294, 0.765], ["C", "2i", 0.4163, 0.2899, 0.8828], ["O", "2i", 0.0878, 0.5346, 0.122], ["O", "2i", 0.1761, 0.0399, 0.6831], ["O", "2i", 0.191, 0.5887, 0.3251], ["N", "2i", 0.1676, 0.1668, 0.3358], ["N", "2i", 0.1999, 0.945, 0.0394], ["N", "2i", 0.3594, 0.6348, 0.6636], ["N", "2i", 0.3766, 0.2475, 0.7874], ["H", "2i", 0.0697, 0.0336, 0.7568], ["H", "2i", 0.2508, 0.0087, 0.7226], ["S", "2i", 0.2555, 0.5423, 0.1517]]}}, "notes_on_the_results": {"notes": ["DFT reaches this structure both by itself and after a learned potential has taken the relaxation's first steps. No distortion of lower symmetry was looked for, except any that an order of spins or orbitals brings, so the crystal may be unstable against one.", "The formation energy is relative to bcc K, hcp Os, graphite, O₂ molecules, N₂ molecules, H₂ molecules and orthorhombic S₈.", "No moments survive from a start with parallel spins.", "The band gap is direct, at the zone-boundary point k = (0, 0.5, 0.5). Here k is in the reciprocal axes of the conventional cell."]}, "run_times": {"relaxation_and_ground_state": ["The learned potential PET-MAD, first guess at the structure, which DFT may not use (36 atoms): 20 s on 4 vCPUs (AMD EPYC).", "r²SCAN+rVV10 single point, 4 runs (36 atoms): from 8 s (18 k-points) to 25 s (80 k-points) on 16 vCPUs (AMD EPYC), summing to 65 s.", "r²SCAN+rVV10 relaxation, 2 runs (36 atoms, 8 steps): 21 s (18 k-points) and 34 s (3×3×3 k-mesh) on 16 vCPUs (AMD EPYC).", "r²SCAN+rVV10 single point with band energies, 2 runs (36 atoms, 3×3×3 k-mesh): 13 s (bands at 24 k-points) and 27 s (bands at 93 k-points) on 16 vCPUs (AMD EPYC).", "r²SCAN+rVV10+SOC single point with band energies (36 atoms, 18 k-points, bands at 14 k-points): 39 s on 16 vCPUs (AMD EPYC).", "Together these used 54 vCPU-minutes."]}}